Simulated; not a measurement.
{"formula": "Cu[B(OH)4]Cl", "space_group": "P4/n", "property": "band gap and magnetic moments under pressure", "method": {"name": "r²SCAN, from cells of slightly less and more volume with the shape and atoms relaxed, at 0 K", "program": "dft", "known_error": "In our tests of r²SCAN on nine mostly stiff crystals without moments, the gap's dE/d ln V was on average 1.0 eV from the measured one and its dE/dP 7 meV per GPa, though a soft crystal's error per GPa can be many times that, and those tests say nothing of a magnet's slopes."}, "notes": ["The remaining notes are on the crystal's structure and ground state.", "r²SCAN can choose the wrong magnetic order, or give one to a crystal that really has none."], "caution": "Some of these results are doubtful; see the notes after them.", "values": {"gap_slope_with_pressure_meV_per_GPa": null, "gap_slope_with_log_volume_eV": null, "least_direct_gap_slope_with_log_volume_eV": null, "log_moment_slope_with_log_volume": 0.02, "hydrostatic_bulk_modulus_GPa": 34.8}, "structure": {"origin_choice": 2, "cell": {"a": 6.131, "c": 5.672}, "sites": [["Cu", "2c", 0.25, 0.25, 0.1275], ["H", "8g", 0.0651, 0.5941, 0.245], ["B", "2a", 0.25, 0.75, 0], ["O", "8g", 0.0632, 0.8056, 0.8496], ["Cl", "2c", 0.25, 0.25, 0.6426]], "relaxed_in": "r²SCAN", "starting_structure": "a measured one from the Crystallography Open Database"}, "ground_state": {"method": "r²SCAN", "program": "dft", "energy_above_hull_meV_per_atom": 3, "band_gap_eV": 1.48, "magnetic_order": "antiferromagnetic"}, "notes_on_the_results": {"notes": ["With 2% less and more volume (steps of 0.02 in ln V), and the shape and atoms relaxed, in the same magnetic order, the pressure changes by +0.78 and −0.61 GPa, which is a bulk modulus of 34.8 GPa. Each 1% of volume changes a by 0.08% and c by 0.83%.", "The r²SCAN gap changes by −44 meV when squeezed and by +31 meV when stretched. Those make no single slope. The squeezed side alone gives a dE/d ln V of 2.19 eV and the stretched side 1.55, and neither counts as a result.", "The least direct gap changes by −44 meV when squeezed and by +32 meV when stretched. Those make no single slope. The squeezed side alone gives a dE/d ln V of 2.21 eV and the stretched side 1.58, and neither counts as a result.", "The integral of the spin density's size, which is 0.10 μB per atom, changes by −0.05% when squeezed and by +0.03% when stretched, so d ln m/d ln V is 0.02.", "The remaining notes are on the crystal's structure and ground state.", "Without a U, the gap in r²SCAN of a compound with moments on an open d shell can be several times too narrow."]}, "run_times": {"this_property": ["r²SCAN relaxation in a fixed cell, 7 runs (44 atoms, 108 k-points, spin-polarised): from 44 s (5 steps) to 66 s (6 steps) on 16 vCPUs (AMD EPYC), summing to 6.5 min.", "r²SCAN single point with band energies, 3 runs (44 atoms, 108 k-points, bands at 30 k-points, spin-polarised): 28 to 44 s each on 16 vCPUs (AMD EPYC), summing to 1.8 min.", "Together these used 2.2 vCPU-hours."]}}